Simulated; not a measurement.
{"series": "Knocking atoms off bare TiN(100), then modified (added Cl: 2 in the cell, or 2.8 per nm²), along the normal", "what_changes": "the kicked atoms", "about": "These values are gathered from the members' own records, and the series may have further members that aren't given here. A pair of members is compared in the methods that have both. The methods disagree on it if two put it in opposite orders, each by more than any stated margin, and it's otherwise too close to tell if one is within that margin. Signs are counted likewise. A percentage is null where the mean size is within the margin. Agreement between methods doesn't show that they're right.", "quantities": [{"quantity": "the least kick that takes it off, in eV", "methods_and_checks": ["Molecular dynamics in r²SCAN in VASP, on few k-points, with each threshold found to within 3%. Where surfaces are compared, each has one site, chosen for its few bonds to the host, and beside a foreign atom if any is. It needn't be the easiest site. A group's atoms all get the same velocity, and the threshold for a recoil of just one of them could be quite different. A sample was searched again in other functionals. Three thresholds in r²SCAN were checked against electron-beam damage. A threshold's largest part is the energy to free an atom, which was checked by 24 elements' cohesive energies, without zero-point or spin–orbit terms. In r²SCAN those are a mean of 0.36 eV (6%) off, and the differences between elements 0.51 eV (25%), of which 94% have the right sign. The three thresholds meet the marks that were set beforehand, and those differences miss theirs, of 20%. Neither check has a surface of this sort, so it's unchecked."], "members": [{"member": "Cl from atom 48, with 1 bond to Ti", "note": "Its own record lists doubts.", "r²SCAN": 4.21}, {"member": "TiCl from atom 42, with 5 bonds to N", "note": "Its own record lists doubts.", "r²SCAN": 8.35}]}, {"quantity": "the frozen removal energy, in eV", "methods_and_checks": ["In VASP, on few k-points. The energy to take the kicked atoms far away with every atom frozen, theirs and the slab's, as single points on the r²SCAN structure. The slab and the free atoms are each neutral, and each the lowest that a few starting spins led to. The other methods start from r²SCAN's electronic states, and only rVV10 has long-range dispersion. Nothing relaxes, so it's more than a desorption energy. It can't be measured."], "members": [{"member": "Cl from atom 48, with 1 bond to Ti", "note": "Its own record lists doubts.", "r²SCAN": 4.34, "r²SCAN+rVV10": 4.5, "PBEsol": 4.39, "RPBE": 3.97}, {"member": "TiCl from atom 42, with 5 bonds to N", "note": "Its own record lists doubts.", "r²SCAN": 8.09, "r²SCAN+rVV10": 8.54, "PBEsol": 9.25, "RPBE": 7.4}], "agreement": {"margin": 0.1, "all methods": {"on_each_member's_sign": {"agree": 2, "disagree": 0}, "on_each_pair's_order": {"agree": 1, "disagree": 0}}, "r²SCAN+rVV10 against r²SCAN": {"on_each_member's_sign": {"agree": 2, "disagree": 0}, "on_each_pair's_order": {"agree": 1, "disagree": 0}, "mean_difference": 0.305, "mean_absolute_difference_as_percent_of_the_mean_size": 4.9, "mean_absolute_difference_in_changes_between_members_as_percent_of_their_mean_size": 7.7}, "PBEsol against r²SCAN": {"on_each_member's_sign": {"agree": 2, "disagree": 0}, "on_each_pair's_order": {"agree": 1, "disagree": 0}, "mean_difference": 0.605, "mean_absolute_difference_as_percent_of_the_mean_size": 9.7, "mean_absolute_difference_in_changes_between_members_as_percent_of_their_mean_size": 29.6}, "RPBE against r²SCAN": {"on_each_member's_sign": {"agree": 2, "disagree": 0}, "on_each_pair's_order": {"agree": 1, "disagree": 0}, "mean_difference": -0.53, "mean_absolute_difference_as_percent_of_the_mean_size": 8.5, "mean_absolute_difference_in_changes_between_members_as_percent_of_their_mean_size": 8.5}}}]}